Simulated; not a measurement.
{"formula": "AgPtF6", "space_group": "P-1", "property": "refractive index and optical absorption", "method": {"name": "r²SCAN by independent particles, moved to HSE06's gap, without excitons, local fields, phonons or spin–orbit coupling", "program": "dft", "known_error": "We have no test on magnets, and in our tests on 54 other crystals with direct gaps over 1.2 eV, it missed the refractive index measured below the gap by 3% on average."}, "notes": ["Spin–orbit coupling, which is left out, may change the gap and this spectrum.", "The onsets share the error of HSE06's gap. We have no test on such magnets, and in our tests on 44 magnetic insulators of 3d metals HSE06 missed the measured gap by 0.7 eV on average.", "Coordinates of k are in the reciprocal axes of the conventional cell.", "The remaining notes are on the crystal's structure and ground state.", "The ground state's two gaps alone don't show whether spin–orbit coupling has inverted the bands.", "r²SCAN can choose the wrong magnetic order, or give one to a crystal that really has none."], "caution": "Some of these results are doubtful; see the notes after them.", "structure": {"cell": {"a": 5.01, "b": 5.062, "c": 10.192, "alpha": 77.09, "beta": 77.51, "gamma": 60.75}, "sites": [["Ag", "1a", 0, 0, 0], ["Ag", "1h", 0.5, 0.5, 0.5], ["Pt", "2i", 0.2017, 0.2872, 0.2497], ["F", "2i", 0.0791, 0.6649, 0.8676], ["F", "2i", 0.1353, 0.4329, 0.634], ["F", "2i", 0.1519, 0.9534, 0.3623], ["F", "2i", 0.2661, 0.6234, 0.1366], ["F", "2i", 0.4665, 0.9829, 0.8657], ["F", "2i", 0.4905, 0.228, 0.3666]], "relaxed_in": "r²SCAN", "starting_structure": "a calculated one from the Materials Cloud three-dimensional crystals database, as copied in the data set Massive Atomic Diversity"}, "values": {"refractive_index_at_long_wavelengths": 2.22, "electronic_permittivity": 4.94, "refractive_index_at_589_nm": 2.68, "refractive_index_at_589_nm_by_polarisation": {"at 44° from c": 2.56, "at 51° from a": 2.73, "at 37° from b": 2.81}, "birefringence_at_long_wavelengths": 0.246, "birefringence_at_589_nm": 0.254, "abbe_number": null, "onset_of_direct_absorption_at_1_per_μm_eV": 1.8, "onset_above_band_gap_eV": 0.07, "onset_of_direct_absorption_at_10_per_μm_eV": 1.95, "direct_absorption_at_589_nm_per_μm": 47, "efficiency_of_an_ideal_solar_cell_0.5_μm_thick_by_direct_absorption_percent": 25.2}, "ground_state": {"method": "r²SCAN", "program": "dft", "energy_above_hull_meV_per_atom": 0, "magnetic_order": "ferromagnetic"}, "notes_on_the_results": {"notes": ["Every transition is moved up by 1.45 eV, which makes the least direct gap 1.79 eV, as in HSE06. The band gap in HSE06 is 1.73 eV, and without phonons nothing is absorbed between the two.", "The transition across r²SCAN's least direct gap, at a point near k = (0.24, 0.21, −0.34), is weak: its Kane energy 2|p|²/m is 0.02 eV, as a mean over polarisations. No transition at that point up to 3.0 eV higher has a mean Kane energy of 1 eV.", "Some polarisation reaches 1 per μm at 1.79 eV, and at 1.90 eV all of them do, a spread of 0.11 eV.", "Up to 9 eV, the mean ε₂, smoothed, has 5 peaks, of which the lowest in energy and the most prominent are 9.8 at 2.1 eV, 0.75 at 3.7 eV, 3.2 at 4.8 eV and 2.8 at 6.4 eV.", "Light of 589 nm lies above the direct gap, so the index there is the real part of a complex one, which we haven't tested and which can change fast with the wavelength. The mean index doesn't rise from 656 nm to 486, where it is 3.42 and 1.05, so it has no Abbe number.", "Sunlight (AM1.5G) offers 21.7 mA/cm² above the band gap of 1.73 eV, of which a film 500 nm thick on a mirror, with no reflection at its front, absorbs 19.2. With only the radiative loss of a perfect absorber with that gap, a film's efficiency would be 25.2%. That is as uncertain as the absorption near the edge.", "The shift exceeds the gap that it corrects, so the strength of the absorption near the edge is uncertain. Where that absorption is strong, the index is uncertain too, even at long wavelengths. In a magnet one shift for all transitions is crude, and those within an ion's own shell, which colour many such crystals, are missing. If p, d or f levels of Pt form a band edge, spin–orbit coupling mixes them, which can brighten a weak or forbidden transition, though not one that parity forbids, and can shrink the spread between polarisations.", "The remaining notes are on the crystal's structure and ground state.", "Without a U, the gap in r²SCAN of a compound with moments on an open d shell can be several times too narrow."]}, "run_times": {"this_property": ["HSE06 single point with band energies (16 atoms, 32 k-points, bands at 7 k-points, spin-polarised): 4.2 min on 16 vCPUs (AMD EPYC).", "r²SCAN single point with independent-particle optics, 2 runs (16 atoms, 192 k-points, spin-polarised): 38 s (1 k-point for the optics, 29 empty bands) and 14 min (58 empty bands) on 16 vCPUs (AMD EPYC).", "Together these used 5.1 vCPU-hours."]}}